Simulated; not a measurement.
{"material": "amorphous SiO₂/largely crystalline HfO₂ with an oxide layer of 75% Eu and 25% Pr", "family": "dipole layers between amorphous silica and largely crystalline hafnia", "design": {"dopant": "Eu", "codopant": "Pr", "share": 25}, "added_cations_1e14_per_cm2": {"Eu": 5.44, "Pr": 1.81}, "method": "Learned potentials made this structure. NEP89 quenched the two films, and PET-MAD relaxed them, and then, with every mass set to 25 u, melted the middle of the stack at 5000 K, held it at 3200 K for 4.5 ps, cooled it to 1400 K in 9 ps and then to 100 K, and relaxed it. r²SCAN in VASP at 420 eV (PAW, Γ point, dipole correction) then relaxed it for up to 12 steps, towards 0.12 eV/Å. Atoms tagged 0 stayed where the potentials put them, and those tagged 2 moved as one body. A threshold shift is the vacuum step of a blank, which is the same stack with a layer of HfO₂, less this stack's. The learned potential is poor for open 4f shells, so it melted Y in place of Eu, and only the DFT relaxation tells the two apart. There Eu is trivalent, with its 4f electrons held in the core, so their levels are left out of the gap. The learned potential is poor for open 4f shells, so it melted La in place of Pr, and only the DFT relaxation tells the two apart. There Pr is trivalent, with its 4f electrons held in the core, so their levels are left out of the gap. Our DFT code has no PAW file of Eu, Gd or Yb with 4f in the core, so VASP calculated these cells. The undoped ones are our DFT code's.", "check_against_measurements": "This method missed its check: for six elements, differences between mean shifts were 0.32 V off, where 0.25 was allowed and predicting no change gives 0.44. That supports a large change's direction, and not its size. The other quantities are unchecked. No measured shift was compared for Eu. No measured shift was compared for Pr.", "limits": "There is no silicon channel, gate metal or fixed charge, and the layer was put at the interface by hand. The potentials have no explicit long-range electrostatics. PET-MAD's energies favour large dipoles more than r²SCAN's do, so it probably exaggerates differences between layers. The slab's free faces can set its gap. The melt's height is fixed by an assumed volume for each oxide, which the added thickness mostly repeats.", "note": "This is one small glass. Its step scatters from glass to glass by 0.6 to 1.2 V, depending on the layer, so only the mean of many is a prediction. A state's shares are of its weight inside VASP's PAW spheres, and another division would give other shares.", "caution": "Some of these results are doubtful; see the notes after them.", "zero_of_the_shifts": "The blank only adds HfO₂ to HfO₂, which should shift nothing, yet its vacuum step lies 0.26 ± 0.05 V from that of the stack with no layer, for an unknown cause. So the zero of these shifts is unsure by about that much, and those from the blank were mostly more negative than the measured ones.", "threshold_shift_of_all_cells_V": {"mean": -0.383, "standard_error": 0.066, "cells": 128, "mean_from_the_stack_with_no_layer": -0.118}, "r2SCAN": {"vacuum_step_hafnia_less_silica_eV": -0.211, "slab_gap_eV": 3.661, "highest_filled_state_shares": {"Si": 0.0, "O": 0.93, "Hf": 0.07, "Eu": 0.0, "Pr": 0.0}, "lowest_empty_state_shares": {"Si": 0.02, "O": 0.22, "Hf": 0.1, "Eu": 0.47, "Pr": 0.18}, "threshold_shift_V": -0.641, "largest_force_left_eV_per_angstrom": 0.227, "dopants": {"Eu": {"effective_coordination_number": 4.94, "oxygen_bond_angstrom": 2.294, "share_of_its_oxygens_on_Si": 0.2, "share_of_its_oxygens_on_Hf": 0.6}, "Pr": {"effective_coordination_number": 4.62, "oxygen_bond_angstrom": 2.355, "share_of_its_oxygens_on_Si": 0.33, "share_of_its_oxygens_on_Hf": 0.44}}, "Si_O_Si_bridges": 45, "oxygens_on_one_Si": 6, "O_O_bonds": 0}, "structure_from_the_learned_potentials": {"cell_angstrom": [10.5, 10.5, 29.0], "elements": "Si O Si O O O O O O Si O O O O Si Si O Si O Si O O O O Si O Si Si O O Si O O Si Si Si O O O Si O Si O O O Si Si Si Si O O O O O O O O O O O Si Si O O Si O O Si O O O O O O O Hf Hf O O Hf O O O Hf O O Hf O Hf O O Hf O Hf O O Hf Hf O O Hf O O Hf O O O O Hf Hf Hf O O O O O Hf O Hf O O O O O O O O Hf Hf O O O Hf Hf Hf O O O O O O Hf Hf O O O Eu O Eu O O O O Eu Pr Pr Eu O O Eu O O O Eu", "tags": "00010100001101010001111001111001111101100101001000011001000111011110001111212111112121212121211111221211212122221112212222211211122122121222122211111111111111111111", "positions_angstrom": [[9.522, 5.212, 6.327], [1.116, 10.161, 7.537], [8.882, 2.516, 6.32], [1.572, 10.111, 11.618], [2.77, 6.05, 5.494], [9.536, 8.892, 14.863], [8.828, 3.955, 5.543], [6.67, 3.954, 8.893], [2.35, 8.626, 5.612], [1.227, 9.735, 5.948], [0.367, 7.775, 12.31], [9.441, 5.53, 12.534], [7.623, 1.512, 6.053], [4.569, 8.339, 9.94], [9.323, 7.994, 6.266], [3.378, 4.433, 9.096], [2.025, 3.406, 5.232], [4.542, 7.228, 8.777], [2.175, 1.933, 7.283], [2.809, 0.559, 11.123], [8.78, 1.359, 10.359], [0.535, 1.771, 9.226], [2.815, 2.063, 11.742], [5.944, 7.46, 7.959], [6.15, 8.318, 6.579], [4.177, 10.344, 11.633], [9.508, 6.957, 11.856], [10.255, 8.037, 9.321], [2.801, 0.523, 9.502], [8.635, 5.38, 7.694], [1.447, 2.0, 5.825], [7.328, 9.782, 10.754], [6.094, 2.239, 10.868], [7.207, 9.048, 12.209], [9.938, 2.476, 10.192], [1.84, 3.417, 11.635], [1.71, 0.561, 5.105], [4.248, 3.11, 9.279], [5.714, 8.378, 12.33], [3.375, 7.465, 6.063], [9.518, 6.581, 5.484], [8.038, 9.421, 14.978], [7.717, 8.217, 6.159], [4.252, 5.772, 9.429], [3.365, 7.484, 7.688], [2.111, 4.739, 6.208], [1.543, 8.472, 11.458], [8.258, 4.146, 8.67], [6.875, 0.624, 7.219], [3.033, 4.495, 7.504], [9.944, 7.774, 7.773], [7.446, 10.001, 13.52], [0.292, 2.806, 11.565], [5.924, 9.937, 6.671], [8.842, 2.826, 7.918], [9.724, 9.495, 9.778], [4.935, 7.755, 5.607], [0.576, 4.932, 6.706], [10.242, 9.147, 5.578], [1.302, 8.059, 9.881], [8.417, 10.422, 9.702], [5.787, 2.654, 9.372], [5.98, 1.523, 8.211], [9.49, 6.919, 10.223], [4.388, 8.722, 11.487], [9.199, 3.935, 9.992], [8.201, 7.791, 12.34], [1.67, 0.915, 8.435], [10.326, 1.927, 5.948], [8.086, 10.448, 8.064], [2.197, 4.242, 10.248], [3.016, 7.994, 11.993], [4.998, 1.127, 20.295], [5.06, 4.593, 13.436], [1.486, 4.623, 23.891], [10.329, 7.351, 19.661], [8.491, 6.068, 22.361], [7.831, 0.007, 16.206], [8.465, 0.989, 20.104], [4.953, 10.314, 18.705], [2.02, 3.389, 16.158], [1.502, 0.995, 20.171], [6.734, 2.232, 21.885], [10.22, 2.323, 19.584], [1.48, 2.179, 23.828], [3.025, 5.447, 18.204], [3.235, 3.475, 23.467], [8.63, 8.329, 17.608], [6.736, 3.482, 23.471], [3.368, 9.292, 19.433], [4.989, 9.873, 23.887], [3.185, 2.441, 19.83], [10.233, 7.475, 21.87], [8.5, 4.955, 18.592], [8.538, 3.516, 20.043], [4.898, 9.576, 16.84], [3.249, 7.201, 19.676], [1.445, 10.041, 18.584], [6.739, 10.202, 22.074], [8.492, 9.88, 23.885], [6.734, 2.454, 19.783], [3.239, 4.946, 22.075], [9.923, 3.597, 17.89], [8.532, 10.24, 18.358], [10.236, 10.201, 22.064], [6.659, 1.164, 18.234], [3.234, 2.225, 21.88], [6.666, 9.255, 18.964], [4.989, 0.816, 22.365], [10.239, 8.729, 23.453], [1.487, 0.813, 22.353], [10.228, 2.229, 21.874], [1.477, 6.354, 20.289], [7.486, 2.931, 14.072], [6.871, 3.763, 18.158], [8.487, 2.187, 23.837], [4.989, 6.064, 22.364], [8.697, 6.239, 20.137], [3.241, 8.727, 23.458], [6.749, 7.48, 21.879], [3.243, 7.473, 21.875], [3.241, 10.198, 22.067], [4.983, 4.625, 23.895], [10.273, 0.9, 18.091], [10.169, 9.32, 19.437], [1.489, 7.432, 23.823], [4.824, 3.531, 19.503], [5.139, 5.172, 18.224], [1.281, 4.69, 17.541], [8.499, 7.436, 23.836], [6.738, 4.952, 22.082], [1.405, 6.104, 15.904], [8.487, 0.82, 22.359], [1.488, 6.059, 22.357], [6.502, 8.101, 17.326], [4.982, 2.182, 23.841], [4.219, 6.814, 15.04], [4.994, 7.433, 23.834], [8.488, 4.63, 23.892], [10.238, 4.946, 22.071], [1.575, 7.98, 18.327], [6.744, 8.73, 23.463], [10.235, 3.476, 23.463], [1.49, 9.873, 23.878], [1.978, 10.004, 16.604], [4.694, 1.843, 14.874], [5.622, 2.61, 12.916], [7.082, 8.066, 15.342], [2.955, 1.394, 16.056], [8.554, 5.411, 15.311], [4.846, 6.131, 20.192], [5.128, 4.522, 16.262], [1.9, 4.188, 13.03], [6.24, 5.862, 14.756], [6.607, 2.306, 16.152], [9.586, 3.915, 13.93], [3.079, 7.955, 16.454], [6.945, 6.183, 17.749], [10.184, 6.075, 18.002], [9.772, 7.105, 15.995], [4.634, 7.288, 17.924], [1.527, 3.447, 19.319], [3.407, 1.278, 18.162], [3.201, 4.897, 14.724]]}, "structure_after_r2SCAN": {"cell_angstrom": [10.5, 10.5, 29.0], "elements": "Si O Si O O O O O O Si O O O O Si Si O Si O Si O O O O Si O Si Si O O Si O O Si Si Si O O O Si O Si O O O Si Si Si Si O O O O O O O O O O O Si Si O O Si O O Si O O O O O O O Hf Hf O O Hf O O O Hf O O Hf O Hf O O Hf O Hf O O Hf Hf O O Hf O O Hf O O O O Hf Hf Hf O O O O O Hf O Hf O O O O O O O O Hf Hf O O O Hf Hf Hf O O O O O O Hf Hf O O O Eu O Eu O O O O Eu Pr Pr Eu O O Eu O O O Eu", "tags": "00010100001101010001111001111001111101100101001000011001000111011110001111212111112121212121211111221211212122221112212222211211122122121222122211111111111111111111", "positions_angstrom": [[9.522, 5.212, 6.327], [1.116, 10.161, 7.537], [8.882, 2.516, 6.32], [1.572, 10.053, 11.625], [2.77, 6.05, 5.494], [9.836, 9.095, 14.565], [8.828, 3.955, 5.543], [6.67, 3.954, 8.893], [2.35, 8.626, 5.612], [1.227, 9.735, 5.948], [0.416, 7.653, 12.298], [9.389, 5.495, 12.622], [7.623, 1.512, 6.053], [4.569, 8.34, 9.929], [9.323, 7.994, 6.266], [3.38, 4.432, 9.092], [2.025, 3.406, 5.232], [4.542, 7.228, 8.777], [2.175, 1.933, 7.283], [2.794, 0.521, 11.112], [8.815, 1.311, 10.376], [0.544, 1.779, 9.229], [2.755, 2.027, 11.694], [5.944, 7.46, 7.959], [6.15, 8.318, 6.579], [4.164, 10.325, 11.628], [9.525, 6.87, 11.851], [10.267, 7.992, 9.328], [2.792, 0.482, 9.491], [8.635, 5.38, 7.694], [1.447, 2.0, 5.825], [7.302, 9.735, 10.661], [6.179, 2.104, 10.762], [7.241, 9.031, 12.13], [9.935, 2.46, 10.206], [1.836, 3.401, 11.588], [1.71, 0.561, 5.105], [4.257, 3.118, 9.3], [5.746, 8.4, 12.308], [3.375, 7.465, 6.063], [9.518, 6.581, 5.484], [8.305, 9.474, 14.758], [7.717, 8.217, 6.159], [4.253, 5.772, 9.426], [3.365, 7.484, 7.688], [2.111, 4.739, 6.208], [1.562, 8.412, 11.455], [8.258, 4.146, 8.67], [6.875, 0.624, 7.219], [3.033, 4.495, 7.504], [9.944, 7.774, 7.773], [7.578, 10.062, 13.354], [0.28, 2.808, 11.574], [5.924, 9.937, 6.671], [8.842, 2.826, 7.918], [9.726, 9.446, 9.784], [4.935, 7.755, 5.607], [0.576, 4.932, 6.706], [10.242, 9.147, 5.578], [1.32, 8.025, 9.871], [8.431, 10.392, 9.688], [5.79, 2.648, 9.345], [5.98, 1.523, 8.211], [9.54, 6.832, 10.211], [4.41, 8.713, 11.482], [9.194, 3.914, 9.987], [8.234, 7.773, 12.248], [1.67, 0.915, 8.435], [10.326, 1.927, 5.948], [8.086, 10.448, 8.064], [2.177, 4.231, 10.206], [3.047, 7.957, 11.986], [5.272, 1.048, 19.99], [5.394, 4.573, 13.194], [1.792, 4.543, 23.564], [10.613, 7.272, 19.401], [8.797, 5.988, 22.034], [8.073, 0.024, 16.001], [8.789, 0.954, 19.83], [5.239, 10.251, 18.413], [2.076, 3.425, 15.841], [1.843, 0.926, 19.835], [7.04, 2.152, 21.558], [10.526, 2.289, 19.274], [1.785, 2.099, 23.502], [3.357, 5.406, 17.917], [3.54, 3.395, 23.141], [8.917, 8.314, 17.338], [7.042, 3.402, 23.145], [3.635, 9.245, 19.079], [5.295, 9.794, 23.561], [3.535, 2.36, 19.512], [10.539, 7.395, 21.544], [8.814, 4.914, 18.158], [8.855, 3.474, 19.662], [5.276, 9.514, 16.548], [3.542, 7.145, 19.395], [1.655, 9.944, 18.345], [7.045, 10.122, 21.748], [8.798, 9.8, 23.559], [7.063, 2.435, 19.513], [3.545, 4.866, 21.749], [10.269, 3.554, 17.592], [8.783, 10.21, 18.11], [10.541, 10.121, 21.737], [6.976, 1.097, 18.032], [3.54, 2.145, 21.553], [6.947, 9.2, 18.68], [5.295, 0.736, 22.039], [10.545, 8.649, 23.127], [1.792, 0.733, 22.026], [10.534, 2.149, 21.547], [1.779, 6.253, 19.979], [7.787, 3.069, 14.175], [7.154, 3.71, 17.858], [8.793, 2.107, 23.51], [5.295, 5.984, 22.038], [8.978, 6.145, 19.772], [3.546, 8.647, 23.131], [7.055, 7.4, 21.552], [3.548, 7.393, 21.548], [3.547, 10.118, 21.74], [5.289, 4.546, 23.569], [10.55, 0.843, 17.816], [10.411, 9.246, 19.177], [1.794, 7.352, 23.497], [5.156, 3.485, 19.268], [5.429, 5.124, 17.983], [1.575, 4.701, 17.323], [8.804, 7.356, 23.509], [7.044, 4.873, 21.755], [1.813, 6.168, 15.669], [8.793, 0.74, 22.032], [1.794, 5.98, 22.03], [6.799, 8.052, 17.038], [5.288, 2.102, 23.515], [4.719, 6.746, 14.877], [5.3, 7.353, 23.507], [8.794, 4.55, 23.566], [10.544, 4.867, 21.745], [1.821, 7.911, 18.099], [7.05, 8.65, 23.137], [10.54, 3.396, 23.137], [1.796, 9.794, 23.552], [2.199, 9.942, 16.399], [4.81, 1.807, 14.593], [6.015, 2.567, 12.834], [7.465, 8.053, 15.085], [3.008, 1.404, 15.729], [9.065, 5.395, 15.473], [5.137, 6.061, 19.903], [5.33, 4.335, 16.059], [1.927, 4.197, 12.961], [6.723, 5.687, 14.634], [6.64, 2.203, 16.034], [9.991, 3.91, 14.073], [3.434, 7.928, 16.198], [7.184, 6.102, 17.332], [10.534, 6.043, 17.739], [10.238, 7.262, 15.747], [4.953, 7.258, 17.723], [1.871, 3.365, 18.988], [3.9, 1.337, 17.756], [3.558, 4.865, 14.525]]}, "notes_on_the_results": {"known_limit": "Where our DFT code holds a lanthanide's 4f shell in the core, it uses pslibrary's PAW files with an added f projector. That projector was set by agreement with VASP, so a repeat in VASP isn't wholly independent. "}, "run_times": ["melt and quench of 2 cells with the learned potential PET-MAD, 64 runs (164 atoms): 2,054 to 5,279 s each on 4 vCPUs (AMD EPYC, Intel Xeon).", "r²SCAN relaxation in VASP, 128 runs (164 atoms): 1,186 to 5,922 s each on 16 vCPUs (AMD EPYC, Intel Xeon).", "HSE06 single point in VASP, 4 runs (164 atoms): 1,214 to 2,394 s each on 16 vCPUs (AMD EPYC)."]}